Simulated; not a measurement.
{"fragment": "SiH2Cl", "formula": "SiH2Cl", "face": "Ni(111)", "about": "Part of a network of reactions for the thermal atomic layer deposition of Ni on itself. The slab was cut from the crystal at rev-vdW-DF2's lattice (a = 3.497 Å), and is 6.1 Å thick, with its lowest 50% of atoms held. It's a magnet in rev-vdW-DF2, with up to 0.7 μB on an atom, and the learned potentials that proposed its structures take no spin. In rev-vdW-DF2's tests of this slab with Cl, CO and an adatom, a finer k-mesh than the energies' moved an energy of adsorption by up to 0.01 eV (0.8%), a wider cell (where the site was the same) by 0.007 eV (0.4%), and more held layers by 0.01 eV (0.6%), where the percentages are of those energies' mean size. r²SCAN+rVV10 makes the clean slab a stronger magnet than rev-vdW-DF2 does (0.81 μB an atom against 0.65), and can stand apart on it: counted from CH₄ and H₂, it puts a C atom 0.48 eV higher, against at most 0.13 on the pure metals without spin.", "method": "Plane-wave PAW DFT. rev-vdW-DF2 made the structures and vibrations, from starts that learned potentials proposed, and r²SCAN+rVV10, optB88-vdW and RPBE are single points on those structures. optB88-vdW is close kin to rev-vdW-DF2, so their agreement shows little, and RPBE has no dispersion, so it binds large fragments too weakly. A star marks what is adsorbed. Each fragment is alone in its cell on a clean face, where a film that grows is crowded and rough. Energies are electronic, with no zero-point energy unless they say so. The slab is Ni64, with its lowest 32 atoms held, in a cell of 0.85 nm² by 22.5 Å, with a dipole correction. Its k-mesh is 2×2 shifted for structures and 3×3 shifted for energies, which are extrapolated from a Gaussian smearing of 0.2 eV. Each energy had a search for lower electronic states. rev-vdW-DF2's also tested for a magnet, and the other methods have spin only where it found one. Free molecules and solids were relaxed in rev-vdW-DF2 too, in cells and meshes of their own, and each method has one cutoff for them and the slab. Atoms count as bonded within 1.22 times the sum of their covalent radii plus 0.1 Å, and hollows of different stacking aren't told apart. Wavenumbers are with the slab held still, so by the reduced mass the stretch of a bond to one of its atoms is too low, by up to about half where that atom is much the lighter.", "search": "The learned potential PET-MAD relaxed 40 starts, which were made by docking it at random sites. It then tried 16 changes to the lowest. Another learned potential relaxed 96 more starts. DFT relaxed 3 of the proposed structures.", "known_errors": ["Against 9 binding energies of H, O and small molecules on Ru, Rh and Ir, derived from measurements, the mean absolute error was 0.33 eV (29% of the mean size) in rev-vdW-DF2, 0.49 (43%) in r²SCAN+rVV10, 0.33 (29%) in optB88-vdW and 0.29 (25%) in RPBE. In rev-vdW-DF2, all of them were too strong. RPBE's error is mostly that of NH₃ and two alkanes, which it binds too weakly or not at all. In rev-vdW-DF2, 7 differences between them of over 0.2 eV (0.61 on average) were 25% off, and 100% had the right sign. So rev-vdW-DF2 missed our pass mark (0.2 eV and 25%, with differences under 50% off and 85% right in sign). Trends between faces are barely tested. No measured case had a halogen, a precursor or a large ligand, or was on Mo or a compound.", "A random 75 early fragments were searched again, about three times as hard and from another seed. In rev-vdW-DF2 that found a state over 0.1 eV lower (3% of a mean formation energy) in 6 of them, by at most 0.8 eV. The larger ones among them had had about 50 to 65 starts on PET-MAD, where later ones have 112."], "first_starts_that_became_something_else_on_PET-MAD": {"SiCl* + 2 H*": 11, "SiH* + Cl* + H*": 9, "Cl* + 2 H* + Si*": 6, "SiHCl* + H*": 3}, "formation_energy_eV": {"reaction": "SiH4(g) + HCl(g) → SiH2Cl* + 1.5 H2(g)", "rev-vdW-DF2": -2.52, "r²SCAN+rVV10": -2.76, "optB88-vdW": -2.37, "RPBE": -1.68, "range": "1.08 eV, 46% of their mean size (0.39 eV without RPBE)", "signs": "agree"}, "in_rev-vdW-DF2": {"bonded": "Si to 3 Ni; H to 1 Ni (×2)", "bonds_to_the_slab_Å": {"Si1–Ni(s)": [2.18, 2.2, 2.21], "H2–Ni(s)": [1.55], "H3–Ni(s)": [1.55]}, "own_bonds_Å": {"Si1–H2": 1.79, "Si1–H3": 1.79, "Si1–Cl4": 2.05}, "bader_charge_e": 0.24, "bader_charges_e": {"Si1": 1.64, "H2": -0.34, "H3": -0.34, "Cl4": -0.72}, "work_function_eV": {"clean": 5.33, "with_it": 5.2}, "d_band_centre_of_the_bonded_atoms_when_clean_eV": -1.46, "moment_of_the_cell_μB": {"clean": 41.45, "with_it": 40.22}, "largest_move_of_a_slab_atom_Å": 0.12, "wavenumbers_cm-1": "51 52 186 243 247 303 369 576 665 680 1657 1671", "poses_and_their_eV_above_it_on_the_structures_mesh": [["Si to 3 Ni; H to 1 Ni (×2)", 0.0], ["Si to 3 Ni; H to 1 Ni; Cl to 1 Ni", 0.15]], "structure_Å": "Si1 0.00 0.00 1.65; H2 1.68 -0.62 1.59; H3 0.29 1.76 1.60; Cl4 -0.24 -0.14 3.69; Ni(s) -1.24 -0.71 0.01; Ni(s) 0.05 1.55 0.08; Ni(s) 1.36 -0.72 0.08"}, "run_times": ["a search for a fragment's poses with the learned potential PET-MAD (68 atoms): 280 s on 16 vCPUs (Intel Xeon).", "relaxations with a learned potential, and not DFT (68 atoms): 12 s on one shared H100.", "rev-vdW-DF2 relaxation of a slab, 4 runs (64 to 68 atoms): 78 to 240 s each on 16 vCPUs (AMD EPYC, Intel Xeon).", "rev-vdW-DF2 single point on a slab, with a search for lower electronic states, 3 runs (64 to 68 atoms): 145 to 210 s each on 16 vCPUs (AMD EPYC, Intel Xeon).", "r²SCAN+rVV10 single point on a slab, with a search for lower electronic states, 2 runs (64 to 68 atoms): 550 to 637 s each on 16 vCPUs (AMD EPYC, Intel Xeon).", "optB88-vdW single point on a slab, with a search for lower electronic states, 2 runs (64 to 68 atoms): 145 to 158 s each on 16 vCPUs (AMD EPYC).", "RPBE single point on a slab, with a search for lower electronic states, 2 runs (64 to 68 atoms): 147 to 316 s each on 16 vCPUs (AMD EPYC, Intel Xeon).", "rev-vdW-DF2 force constants of an adsorbate by finite differences in the DFT code (68 atoms): 547 s on 16 vCPUs (AMD EPYC)."]}